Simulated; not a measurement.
{"series": "Ions by the loss of NH2 from Cu(NH2)X, in the gas", "what_changes": "the ligand X", "about": "These values are gathered from the members' own records, and the series may have further members that aren't given here. A pair of members is compared in the methods that have both. The methods disagree on it if two put it in opposite orders, each by more than any stated margin, and it's otherwise too close to tell if one is within that margin. Signs are counted likewise. A percentage is null where the mean size is within the margin. Agreement between methods doesn't show that they're right.", "quantities": [{"quantity": "the threshold at 0 K of dissociative attachment, with the electron on what is lost, in eV", "methods_and_checks": ["A threshold is the least energy that an electron has to bring for the parts at rest, with no barrier or resonance calculated, and a negative one means that the step gives out energy. Single points in PySCF, in a triple-zeta basis with diffuse functions (quadruple zeta for CCSD(T)), on ωB97X-D3(BJ) structures, with a shared spin–orbit shift and, unless the value is vertical, zero-point energy. A member may never have been made. Each ion has the lowest form that any start reached. Other isomers weren't searched for, and may lie lower. Thresholds of attachment aren't checked against measurements."], "members": [{"member": "e⁻ + CuF(NH2) → CuF + NH2⁻ (X = F)", "note": "The double hybrid lies 0.73 eV outside the other functionals' range for this value. Either side may be wrong, as where one determinant describes a species badly.", "ωB97M-V": 1.91, "PBE0-D3(BJ)": 2.19, "r²SCAN-D4": 2.56, "B2GP-PLYP-D3(BJ)": 1.18, "CCSD(T)": 1.84}, {"member": "e⁻ + CuCl(NH2) → CuCl + NH2⁻ (X = Cl)", "note": "The double hybrid lies 0.75 eV outside the other functionals' range for this value. Either side may be wrong, as where one determinant describes a species badly.", "ωB97M-V": 1.6, "PBE0-D3(BJ)": 1.88, "r²SCAN-D4": 2.28, "B2GP-PLYP-D3(BJ)": 0.85, "CCSD(T)": 1.58}, {"member": "e⁻ + Cu(NH2)2 → Cu(NH2) + NH2⁻ (X = NH2, amido)", "note": "The double hybrid lies 0.73 eV outside the other functionals' range for this value. Either side may be wrong, as where one determinant describes a species badly.", "ωB97M-V": 1.98, "PBE0-D3(BJ)": 2.26, "r²SCAN-D4": 2.59, "B2GP-PLYP-D3(BJ)": 1.26, "CCSD(T)": 1.92}, {"member": "e⁻ + Cu(NH2)(acac) → Cu(acac) + NH2⁻ (X = acac, acetylacetonato)", "note": "The double hybrid lies 0.66 eV outside the other functionals' range for this value. Either side may be wrong, as where one determinant describes a species badly.", "ωB97M-V": 1.68, "PBE0-D3(BJ)": 1.94, "r²SCAN-D4": 2.21, "B2GP-PLYP-D3(BJ)": 1.02}], "agreement": {"margin": 0.05, "all methods": {"on_each_member's_sign": {"agree": 4, "disagree": 0}, "on_each_pair's_order": {"agree": 4, "disagree": 1, "too_close_to_tell": 1}}, "PBE0-D3(BJ) against ωB97M-V": {"on_each_member's_sign": {"agree": 4, "disagree": 0}, "on_each_pair's_order": {"agree": 6, "disagree": 0}, "mean_difference": 0.275, "mean_absolute_difference_as_percent_of_the_mean_size": 15.3, "mean_absolute_difference_in_changes_between_members_as_percent_of_their_mean_size": 4.4}, "r²SCAN-D4 against ωB97M-V": {"on_each_member's_sign": {"agree": 4, "disagree": 0}, "on_each_pair's_order": {"agree": 4, "disagree": 1, "too_close_to_tell": 1}, "mean_difference": 0.617, "mean_absolute_difference_as_percent_of_the_mean_size": 34.4, "mean_absolute_difference_in_changes_between_members_as_percent_of_their_mean_size": 35.8}, "B2GP-PLYP-D3(BJ) against ωB97M-V": {"on_each_member's_sign": {"agree": 4, "disagree": 0}, "on_each_pair's_order": {"agree": 6, "disagree": 0}, "mean_difference": -0.715, "mean_absolute_difference_as_percent_of_the_mean_size": 39.9, "mean_absolute_difference_in_changes_between_members_as_percent_of_their_mean_size": 20.4}, "CCSD(T) against ωB97M-V": {"on_each_member's_sign": {"agree": 3, "disagree": 0}, "on_each_pair's_order": {"agree": 3, "disagree": 0}, "mean_difference": -0.05, "mean_absolute_difference_as_percent_of_the_mean_size": 2.7, "mean_absolute_difference_in_changes_between_members_as_percent_of_their_mean_size": 13.2}}}, {"quantity": "the threshold at 0 K of dissociative ionisation, in eV", "methods_and_checks": ["A threshold is the least energy that an electron has to bring for the parts at rest, with no barrier or resonance calculated, and a negative one means that the step gives out energy. Single points in PySCF, in a triple-zeta basis with diffuse functions (quadruple zeta for CCSD(T)), on ωB97X-D3(BJ) structures, with a shared spin–orbit shift and, unless the value is vertical, zero-point energy. A member may never have been made. Each ion has the lowest form that any start reached. Other isomers weren't searched for, and may lie lower. The check that follows covers only the members that are marked as within it. On 16 measured thresholds of dissociative ionisation (of halomethanes, three hydrides and three carbonyls), ωB97M-V is off by a mean of 0.25 eV (2.1%), which passes the limit of 3% that was set beforehand, as do its trends."], "members": [{"member": "e⁻ + CuF(NH2) → CuF⁺ + NH2 + 2 e⁻ (X = F)", "ωB97M-V": 12.94, "PBE0-D3(BJ)": 13.0, "r²SCAN-D4": 13.37, "B2GP-PLYP-D3(BJ)": 12.79, "CCSD(T)": 13.1}, {"member": "e⁻ + CuCl(NH2) → CuCl⁺ + NH2 + 2 e⁻ (X = Cl)", "note": "The double hybrid lies 0.70 eV outside the other functionals' range for this value. Either side may be wrong, as where one determinant describes a species badly.", "ωB97M-V": 12.32, "PBE0-D3(BJ)": 12.37, "r²SCAN-D4": 12.64, "B2GP-PLYP-D3(BJ)": 11.62, "CCSD(T)": 12.44}, {"member": "e⁻ + Cu(NH2)2 → Cu(NH2)⁺ + NH2 + 2 e⁻ (X = NH2, amido)", "note": "The double hybrid lies 0.67 eV outside the other functionals' range for this value. Either side may be wrong, as where one determinant describes a species badly.", "ωB97M-V": 10.53, "PBE0-D3(BJ)": 10.65, "r²SCAN-D4": 11.03, "B2GP-PLYP-D3(BJ)": 9.86, "CCSD(T)": 10.59}, {"member": "e⁻ + Cu(NH2)(acac) → Cu(acac)⁺ + NH2 + 2 e⁻ (X = acac, acetylacetonato)", "ωB97M-V": 10.08, "PBE0-D3(BJ)": 9.96, "r²SCAN-D4": 10.0, "B2GP-PLYP-D3(BJ)": 10.07}], "agreement": {"margin": 0.05, "all methods": {"on_each_member's_sign": {"agree": 4, "disagree": 0}, "on_each_pair's_order": {"agree": 5, "disagree": 1}}, "PBE0-D3(BJ) against ωB97M-V": {"on_each_member's_sign": {"agree": 4, "disagree": 0}, "on_each_pair's_order": {"agree": 6, "disagree": 0}, "mean_difference": 0.0275, "mean_absolute_difference_as_percent_of_the_mean_size": 0.8, "mean_absolute_difference_in_changes_between_members_as_percent_of_their_mean_size": 7.0}, "r²SCAN-D4 against ωB97M-V": {"on_each_member's_sign": {"agree": 4, "disagree": 0}, "on_each_pair's_order": {"agree": 6, "disagree": 0}, "mean_difference": 0.292, "mean_absolute_difference_as_percent_of_the_mean_size": 2.9, "mean_absolute_difference_in_changes_between_members_as_percent_of_their_mean_size": 17.8}, "B2GP-PLYP-D3(BJ) against ωB97M-V": {"on_each_member's_sign": {"agree": 4, "disagree": 0}, "on_each_pair's_order": {"agree": 5, "disagree": 1}, "mean_difference": -0.383, "mean_absolute_difference_as_percent_of_the_mean_size": 3.3, "mean_absolute_difference_in_changes_between_members_as_percent_of_their_mean_size": 25.0}, "CCSD(T) against ωB97M-V": {"on_each_member's_sign": {"agree": 3, "disagree": 0}, "on_each_pair's_order": {"agree": 3, "disagree": 0}, "mean_difference": 0.113, "mean_absolute_difference_as_percent_of_the_mean_size": 0.9, "mean_absolute_difference_in_changes_between_members_as_percent_of_their_mean_size": 4.1}}}, {"quantity": "the threshold at 0 K of dissociative attachment, with the electron on what remains, in eV", "methods_and_checks": ["A threshold is the least energy that an electron has to bring for the parts at rest, with no barrier or resonance calculated, and a negative one means that the step gives out energy. Single points in PySCF, in a triple-zeta basis with diffuse functions (quadruple zeta for CCSD(T)), on ωB97X-D3(BJ) structures, with a shared spin–orbit shift and, unless the value is vertical, zero-point energy. A member may never have been made. Each ion has the lowest form that any start reached. Other isomers weren't searched for, and may lie lower. Thresholds of attachment aren't checked against measurements."], "members": [{"member": "e⁻ + CuF(NH2) → CuF⁻ + NH2 (X = F)", "note": "The double hybrid lies 0.81 eV outside the other functionals' range for this value. Either side may be wrong, as where one determinant describes a species badly.", "ωB97M-V": 1.38, "PBE0-D3(BJ)": 1.4, "r²SCAN-D4": 1.58, "B2GP-PLYP-D3(BJ)": 0.58, "CCSD(T)": 1.34}, {"member": "e⁻ + CuCl(NH2) → CuCl⁻ + NH2 (X = Cl)", "note": "The double hybrid lies 0.82 eV outside the other functionals' range for this value. Either side may be wrong, as where one determinant describes a species badly.", "ωB97M-V": 1.0, "PBE0-D3(BJ)": 1.03, "r²SCAN-D4": 1.25, "B2GP-PLYP-D3(BJ)": 0.17, "CCSD(T)": 0.97}, {"member": "e⁻ + Cu(NH2)2 → Cu(NH2)⁻ + NH2 (X = NH2, amido)", "note": "The double hybrid lies 0.79 eV outside the other functionals' range for this value. Either side may be wrong, as where one determinant describes a species badly.", "ωB97M-V": 2.03, "PBE0-D3(BJ)": 2.06, "r²SCAN-D4": 2.27, "B2GP-PLYP-D3(BJ)": 1.24, "CCSD(T)": 1.95}, {"member": "e⁻ + Cu(NH2)(acac) → Cu(acac)⁻ + NH2 (X = acac, acetylacetonato)", "note": "The double hybrid lies 0.66 eV outside the other functionals' range for this value. Either side may be wrong, as where one determinant describes a species badly.", "ωB97M-V": 2.05, "PBE0-D3(BJ)": 2.07, "r²SCAN-D4": 2.22, "B2GP-PLYP-D3(BJ)": 1.4}], "agreement": {"margin": 0.05, "all methods": {"on_each_member's_sign": {"agree": 4, "disagree": 0}, "on_each_pair's_order": {"agree": 5, "disagree": 0, "too_close_to_tell": 1}}, "PBE0-D3(BJ) against ωB97M-V": {"on_each_member's_sign": {"agree": 4, "disagree": 0}, "on_each_pair's_order": {"agree": 5, "disagree": 0, "too_close_to_tell": 1}, "mean_difference": 0.025, "mean_absolute_difference_as_percent_of_the_mean_size": 1.5, "mean_absolute_difference_in_changes_between_members_as_percent_of_their_mean_size": 1.1}, "r²SCAN-D4 against ωB97M-V": {"on_each_member's_sign": {"agree": 4, "disagree": 0}, "on_each_pair's_order": {"agree": 5, "disagree": 0, "too_close_to_tell": 1}, "mean_difference": 0.215, "mean_absolute_difference_as_percent_of_the_mean_size": 13.3, "mean_absolute_difference_in_changes_between_members_as_percent_of_their_mean_size": 7.4}, "B2GP-PLYP-D3(BJ) against ωB97M-V": {"on_each_member's_sign": {"agree": 4, "disagree": 0}, "on_each_pair's_order": {"agree": 5, "disagree": 0, "too_close_to_tell": 1}, "mean_difference": -0.767, "mean_absolute_difference_as_percent_of_the_mean_size": 47.5, "mean_absolute_difference_in_changes_between_members_as_percent_of_their_mean_size": 14.5}, "CCSD(T) against ωB97M-V": {"on_each_member's_sign": {"agree": 3, "disagree": 0}, "on_each_pair's_order": {"agree": 3, "disagree": 0}, "mean_difference": -0.05, "mean_absolute_difference_as_percent_of_the_mean_size": 3.4, "mean_absolute_difference_in_changes_between_members_as_percent_of_their_mean_size": 4.9}}}]}